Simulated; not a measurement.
{"formula": "TlPb2InCl8", "space_group": "P2/m", "property": "relaxed structure and formation energy", "method": {"name": "r²SCAN+rVV10", "program": "dft"}, "notes": ["A learned potential took the relaxation's first steps, and DFT finished it. No distortion of lower symmetry was looked for, except any that an order of spins or orbitals brings, so the crystal may be unstable against one.", "The values with spin–orbit coupling rest on a further run, with no atom moved. All the others leave it out. In our tests on four compounds of Pb, formation energies lay 0.12 eV per atom below measured enthalpies on average without the coupling, and 0.03 below with it.", "The hull is built from a list of measured and predicted phases of these elements, in the same method. Most of those were relaxed by a learned potential and then loosely by DFT, which in a few left the potential's cell as it was.", "Without spin–orbit coupling, which lowers free atoms of Tl, Pb, Bi and Po, the cohesive energy is too high.", "A label such as Cl1 counts that element's sites, in the structure's order.", "The formation energy is relative to hcp Tl, fcc Pb, fcc In and Cl₂ molecules.", "Our list of phases has no other structure of this formula, so none was compared.", "Without spin–orbit coupling, the gap in r²SCAN+rVV10 of a halide of Tl or Pb is typically about 10% too narrow.", "With spin–orbit coupling a gap in r²SCAN+rVV10 is usually too narrow, so it needn't be nearer the real one than the gap without."], "structure": {"cell": {"a": 6.384, "b": 8.732, "c": 6.544, "beta": 90.53}, "sites": [["Tl", "1a", 0, 0, 0], ["Pb", "2l", 0.5, 0.2545, 0.5], ["In", "1b", 0, 0.5, 0], ["Cl", "2m", 0.2575, 0, 0.6085], ["Cl", "2n", 0.2168, 0.5, 0.6727], ["Cl", "4o", 0.241, 0.2946, 0.1377]], "relaxed_in": "r²SCAN+rVV10", "before_relaxation": {"source": "a calculated one from the Alexandria database", "space_group": "P2/m", "cell": {"a": 6.481, "b": 8.874, "c": 6.76, "beta": 91.03}, "sites": [["Tl", "1a", 0, 0, 0], ["Pb", "2l", 0.5, 0.2542, 0.5], ["In", "1b", 0, 0.5, 0], ["Cl", "2m", 0.2721, 0, 0.6248], ["Cl", "2n", 0.2295, 0.5, 0.687], ["Cl", "4o", 0.231, 0.2948, 0.1496]]}}, "values": {"formation_energy_eV_per_atom": -1.352, "energy_above_hull_meV_per_atom": 82, "cohesive_energy_eV_per_atom": 3.16, "band_gap_eV": 2.65, "gap_is_direct": false, "least_direct_gap_eV": 2.86, "density_g_per_cm3": 4.63, "volume_Å3_per_atom": 30.4, "magnetic_order": "none", "formation_energy_with_spin_orbit_eV_per_atom": -1.284, "band_gap_with_spin_orbit_eV": 2.49, "least_direct_gap_with_spin_orbit_eV": 2.69, "dimensions_of_bonding": 3, "is_polar": false, "nearest_neighbours_Å": {"In–Cl": 2.52, "Pb–Cl": 2.8, "Tl–Cl": 3.06}, "neighbours": {"Tl": "6 Cl (2 at 3.06 and 4 at 3.13 Å) [TlCl₆ octahedron, angles 69 to 111°]", "Pb": "6 Cl (2 at 2.80, 2 at 2.90 and 2 at 3.03 Å) [PbCl₆ octahedron, angles 75 to 102°]", "In": "6 Cl (4 at 2.52 and 2 at 2.56 Å) [InCl₆ octahedron]", "Cl1": "2 Pb at 2.80 Å and 1 Tl at 3.06 Å", "Cl2": "1 In at 2.56 Å and 2 Pb at 3.03 Å", "Cl3": "1 In at 2.52 Å, 1 Pb at 2.90 Å and 1 Tl at 3.13 Å"}, "lowest_mixture_of_other_formulas": [{"formula": "PbCl2", "space_group": "Pnma", "share_of_atoms": 0.5, "formation_energy_eV_per_atom": -1.464, "structure_is_from": "the Materials Project"}, {"formula": "Tl3InCl6", "space_group": "P4_2/m", "share_of_atoms": 0.278, "formation_energy_eV_per_atom": -1.358, "structure_is_by_analogy": true}, {"formula": "InCl3", "space_group": "C2/m", "share_of_atoms": 0.222, "formation_energy_eV_per_atom": -1.461, "structure_is_by_analogy": true}], "energy_above_that_mixture_meV_per_atom": 82}, "notes_on_the_results": {"notes": ["Through its 6 Cl, Tl shares edges with 2 In, and corners with 8 Pb. Through its 6 Cl, Pb shares edges with 2 Pb, and corners with 4 Tl and 4 In. Through its 6 Cl, In shares edges with 2 Tl, and corners with 8 Pb.", "No moments survive from a start with parallel spins.", "The band gap is indirect, from a point near k = (0.2, 0.5, −0.15) to a point near k = (0.28, 0.5, 0.3). The least direct gap lies at a point near k = (0.23, 0.5, 0.3). Here k is in the reciprocal axes of the conventional cell."], "on_the_method": {"known_error": "On compounds with a large volume per atom in our tests, it missed measured formation enthalpies by 0.06 eV per atom and volumes by 1.7% on average. Its competing phases and elements may have used any of our builds. Put on one zero, their energies agreed within 0.13 meV per atom in nine of ten, but about one magnetic run in fifty ended in another state."}}, "run_times": {"relaxation_and_ground_state": ["The learned potential PET-MAD, first guess at the structure, which DFT may not use (12 atoms): 16 s on 4 vCPUs (AMD EPYC).", "r²SCAN+rVV10 single point, 2 runs (12 atoms): 11 s (3×3×3 k-mesh) and 24 s (24 k-points, spin-polarised) on 4 vCPUs (Intel Xeon).", "r²SCAN+rVV10 relaxation, 2 runs (12 atoms): 13 s (96 k-points, 2 steps) and 16 s (24 k-points, 7 steps) on 16 vCPUs (Intel Xeon).", "r²SCAN+rVV10 single point with band energies, 2 runs (12 atoms, 36 k-points): 9 s (bands at 43 k-points) and 13 s (bands at 90 k-points) on 16 vCPUs (Intel Xeon).", "r²SCAN+rVV10 single point with band energies (12 atoms, 36 k-points, bands at 20 k-points): 10 s on 4 vCPUs (Intel Xeon).", "r²SCAN+rVV10+SOC single point with band energies, 2 runs (12 atoms, 3×3×3 k-mesh): 8 s (with a search for the band edges over many further k-points) and 20 s (bands at 16 k-points) on 16 vCPUs.", "Together these used 25 vCPU-minutes."]}}